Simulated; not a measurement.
{"formula": "Cs2CaSnBr6", "space_group": "Fm-3m", "property": "spin–orbit splittings at the band edges", "method": {"name": "r²SCAN with spin–orbit coupling", "program": "dft", "known_error": "In our tests on 11 semiconductors with no atom heavier than tellurium, r²SCAN's split-off energies were typically 5% under the measured ones (in Carrier and Wei, arXiv:cond-mat/0403409), while its gaps are usually too narrow, and its spin splittings have had only one test against measurement (Sakano et al., arXiv:1205.3005)."}, "notes": ["The bands, and so the gap, were made self-consistent with spin–orbit coupling, with no atom moved.", "The crystal has an inversion, which with time reversal keeps every level twofold, so no band's spins are split.", "The remaining notes are on the crystal's structure and ground state.", "The gap of a halide in r²SCAN+rVV10 is typically 25 to 35% too narrow, by our tests."], "caution": "Some of these results are doubtful; see the notes after them.", "values": {"r²SCAN_gap_without_the_coupling_eV": 3.44, "r²SCAN_gap_with_the_coupling_eV": 3.35, "valence_top_at": "L", "conduction_bottom_at": "L", "valence_spin_splitting_meV": 0, "valence_spin_splitting_coefficient_α_eV_Å": 0, "conduction_spin_splitting_meV": 0, "conduction_spin_splitting_coefficient_α_eV_Å": 0}, "structure": {"cell": {"a": 11.473}, "sites": [["Cs", "8c", 0.25, 0.25, 0.25], ["Ca", "4a", 0, 0, 0], ["Sn", "4b", 0.5, 0.5, 0.5], ["Br", "24e", 0.2466, 0, 0]], "relaxed_in": "r²SCAN+rVV10", "starting_structure": "a calculated one from the Alexandria database"}, "ground_state": {"method": "r²SCAN+rVV10", "program": "dft", "energy_above_hull_meV_per_atom": 24, "magnetic_order": "none"}, "notes_on_the_results": {"notes": ["Without the coupling, the conduction edge at L has three levels within 546 meV. With it, the second pair of levels there lies 539 meV higher than the first, and the third 724 meV higher. The closest fit to one threefold level has a split-off energy of 359 meV. That doesn't count as a value, since levels so far apart may be unrelated, and fit by chance.", "Without the coupling, the valence edge isn't a threefold level that lies clear of the other bands, so it gets no split-off energy."]}, "run_times": {"this_property": ["r²SCAN single point, 2 runs (10 atoms): 7 s (3×3×3 k-mesh) and 11 s (5×5×5 k-mesh) on 4 vCPUs (Intel Xeon).", "r²SCAN single point with band energies, 2 runs (10 atoms, 3×3×3 k-mesh, bands at 22 k-points): 6 to 16 s each on 4 vCPUs.", "r²SCAN+SOC single point with band energies (10 atoms, 3×3×3 k-mesh, with a search for the band edges over many further k-points): 9 s on 16 vCPUs (Intel Xeon).", "Together these used 5.1 vCPU-minutes."]}}